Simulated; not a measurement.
{"formula": "KLa(SO4)2·H2O", "space_group": "P3_221", "property": "electric field gradients and quadrupole couplings", "method": {"name": "r²SCAN", "program": "dft", "known_error": "In our tests on 74 crystals, 83 quadrupole couplings of various elements lay typically 10% from the measured ones, and within 25% four times in five, though small ones can be far off."}, "notes": ["The gradients are for atoms at rest. Vzz is the tensor's principal value of largest size. A coupling is the size of eQVzz/h, for the isotope's tabulated quadrupole moment Q (Stone, IAEA, INDC(NDS)-0833, 2021). A site's number counts its element's sites in the structure's order.", "Our tests had no ²H. Where water or a CH₃, NH₃ or NH₄ group turns, a measured coupling is an average, and can be far smaller.", "The remaining notes are on the crystal's structure and ground state.", "The gap in r²SCAN is typically 20 to 30% too narrow, by our tests."], "caution": "Some of these results are doubtful; see the notes after them.", "structure": {"cell": {"a": 7.206, "c": 13.243}, "sites": [["K", "3a", 0.4488, 0, "2/3"], ["La", "3b", 0.4364, 0, "1/6"], ["H", "6c", 0.041, 0.955, 0.4576], ["S", "6c", 0.0043, 0.4418, 0.592], ["O", "3b", 0.0819, 0, "1/6"], ["O", "6c", 0.1143, 0.6239, 0.6631], ["O", "6c", 0.1197, 0.3689, 0.0102], ["O", "6c", 0.1376, 0.6132, 0.143], ["O", "6c", 0.1601, 0.4138, 0.5305]], "relaxed_in": "r²SCAN", "starting_structure": "a calculated one from the Materials Project"}, "values": {"sites": {"K": {"Vzz_1e21_V_per_m2": -2.38, "asymmetry": 0.0, "isotope": "39K", "quadrupole_coupling_size_MHz": 3.47, "highest_NQR_line_MHz": 1.74}, "La": {"Vzz_1e21_V_per_m2": 4.23, "asymmetry": 0.98, "isotope": "139La", "quadrupole_coupling_size_MHz": 21.1, "highest_NQR_line_MHz": 4.04}, "H": {"Vzz_1e21_V_per_m2": 4.14, "asymmetry": 0.12, "isotope": "2H", "quadrupole_coupling_size_MHz": 0.286, "highest_NQR_line_MHz": 0.223}, "S": {"Vzz_1e21_V_per_m2": 0.28, "asymmetry": 0.39, "isotope": "33S", "quadrupole_coupling_size_MHz": 0.462, "highest_NQR_line_MHz": 0.237}, "O1": {"Vzz_1e21_V_per_m2": -15.9, "asymmetry": 0.71, "isotope": "17O", "quadrupole_coupling_size_MHz": 9.87, "highest_NQR_line_MHz": 2.74}, "O2": {"Vzz_1e21_V_per_m2": 12.8, "asymmetry": 0.1, "isotope": "17O", "quadrupole_coupling_size_MHz": 7.94, "highest_NQR_line_MHz": 2.38}, "O3": {"Vzz_1e21_V_per_m2": 12.7, "asymmetry": 0.13, "isotope": "17O", "quadrupole_coupling_size_MHz": 7.87, "highest_NQR_line_MHz": 2.35}, "O4": {"Vzz_1e21_V_per_m2": 13.7, "asymmetry": 0.01, "isotope": "17O", "quadrupole_coupling_size_MHz": 8.46, "highest_NQR_line_MHz": 2.54}, "O5": {"Vzz_1e21_V_per_m2": 13.7, "asymmetry": 0.14, "isotope": "17O", "quadrupole_coupling_size_MHz": 8.45, "highest_NQR_line_MHz": 2.53}}}, "ground_state": {"method": "r²SCAN", "program": "dft", "energy_above_hull_meV_per_atom": 8, "magnetic_order": "none"}, "notes_on_the_results": {"notes": ["Where the asymmetry is near 1, Vzz's sign and axis say little."]}, "run_times": {"this_property": ["r²SCAN single point with electric field gradients (45 atoms, 75 k-points): 17 s on 16 vCPUs (AMD EPYC)."]}}